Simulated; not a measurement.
{"formula": "C12H12Ag2CoN8", "space_group": "P-42_1c", "property": "band gap and magnetic moments under pressure", "method": {"name": "r²SCAN+rVV10, from cells of slightly less and more volume with the shape and atoms relaxed, at 0 K", "program": "dft", "known_error": "In our tests of r²SCAN on nine mostly stiff crystals without moments, the gap's dE/d ln V was on average 1.0 eV from the measured one and its dE/dP 7 meV per GPa, though a soft crystal's error per GPa can be many times that, and those tests say nothing of a magnet's slopes."}, "notes": ["The remaining notes are on the crystal's structure and ground state.", "Without a U, the gap in r²SCAN+rVV10 of a compound with moments on an open d shell can be several times too narrow.", "r²SCAN+rVV10 can choose the wrong magnetic order, or give one to a crystal that really has none."], "caution": "Some of these results are doubtful; see the notes after them.", "structure": {"cell": {"a": 11.271, "c": 5.965}, "sites": [["Ag", "4d", 0, 0.5, 0.1468], ["Co", "2a", 0, 0, 0], ["C", "8e", 0.0159, 0.2444, 0.8136], ["C", "8e", 0.1267, 0.8536, 0.6567], ["C", "8e", 0.1225, 0.7427, 0.5628], ["N", "8e", -0.0388, 0.1389, 0.8157], ["N", "8e", 0.0315, 0.6809, 0.6631], ["H", "8e", 0.0722, 0.1841, 0.3792], ["H", "8e", 0.0908, 0.2661, 0.919], ["H", "8e", 0.1766, 0.7042, 0.4327]], "relaxed_in": "r²SCAN+rVV10", "starting_structure": "a measured one from the Crystallography Open Database"}, "values": {"gap_slope_with_pressure_meV_per_GPa": -31.5, "gap_slope_with_log_volume_eV": 0.7, "least_direct_gap_slope_with_log_volume_eV": 0.75, "log_moment_slope_with_log_volume": 0.01, "hydrostatic_bulk_modulus_GPa": 22.3}, "ground_state": {"method": "r²SCAN+rVV10", "program": "dft", "energy_above_hull_meV_per_atom": 195, "band_gap_eV": 2.57, "magnetic_order": "ferromagnetic", "kind_of_order_is_decided_in_this_method": false}, "notes_on_the_results": {"notes": ["With 2% less and more volume (steps of 0.02 in ln V), and the shape and atoms relaxed, in the same magnetic order, the pressure changes by +0.48 and −0.41 GPa, which is a bulk modulus of 22.3 GPa. Each 1% of volume changes a by 0.25% and c by 0.50%.", "The r²SCAN+rVV10 gap changes by −16 meV when squeezed and by +12 meV when stretched, so dE/d ln V is 0.70 eV and dE/dP is −31.5 meV per GPa.", "The least direct gap changes by −16 meV when squeezed and by +14 meV when stretched, so its dE/d ln V is 0.75 eV and its dE/dP is −33.8 meV per GPa.", "The integral of the spin density's size, which is 0.09 μB per atom, changes by −0.02% when squeezed and by +0.02% when stretched, so d ln m/d ln V is 0.01. The net moment doesn't change.", "A slope of under 1 eV in the volume is within the method's error, so even its sign is unsure.", "The remaining notes are on the crystal's structure and ground state.", "The crystal's relaxation moved far from the starting structure.", "The magnetic order is undecided, since the lowest states are too close to rank with confidence."]}, "run_times": {"this_property": ["r²SCAN+rVV10 relaxation in a fixed cell, 7 runs (70 atoms, 72 k-points, spin-polarised): from 62 s (2 steps) to 2.9 min (7 steps) on 16 vCPUs (AMD EPYC), summing to 13 min.", "r²SCAN+rVV10 single point with band energies, 3 runs (70 atoms, 72 k-points, bands at 17 k-points, spin-polarised): 43 to 68 s each on 16 vCPUs, summing to 2.8 min.", "Together these used 4.2 vCPU-hours."]}}